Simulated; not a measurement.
{"formula": "LiTiO(PO4)", "space_group": "P-1", "property": "band gap under pressure", "method": {"name": "r²SCAN, from cells of slightly less and more volume with the shape and atoms relaxed, at 0 K", "program": "dft", "known_error": "In our tests of r²SCAN on nine mostly stiff crystals without moments, the gap's dE/d ln V was on average 1.0 eV from the measured one and its dE/dP 7 meV per GPa, though a soft crystal's error per GPa can be many times that."}, "notes": ["The remaining notes are on the crystal's structure and ground state.", "A real form can lie above another if it is made at high pressure or temperature. DFT can also misrank two forms, as r²SCAN puts rutile above anatase, and hcp Co above bcc.", "In a wide-gap oxide of Ti, V, Nb, Ta, Mo or W, the gap in r²SCAN is typically 0 to 15% below the measured edge of absorption, by our tests."], "caution": "Some of these results are doubtful; see the notes after them.", "structure": {"cell": {"a": 6.902, "b": 7.156, "c": 7.878, "alpha": 90.61, "beta": 91.4, "gamma": 117.05}, "sites": [["Li", "2i", 0.1915, 0.1884, 0.064], ["Li", "2i", 0.2886, 0.7083, 0.436], ["Ti", "2i", 0.252, 0.9813, 0.7369], ["Ti", "2i", 0.2543, 0.4835, 0.7621], ["P", "2i", 0.2311, 0.761, 0.0943], ["P", "2i", 0.2695, 0.2476, 0.4055], ["O", "2i", 0.0533, 0.0894, 0.3207], ["O", "2i", 0.0756, 0.6554, 0.239], ["O", "2i", 0.1469, 0.8854, 0.9799], ["O", "2i", 0.2291, 0.7406, 0.6681], ["O", "2i", 0.2452, 0.4189, 0.5095], ["O", "2i", 0.2674, 0.2595, 0.8303], ["O", "2i", 0.2594, 0.5947, 0.9886], ["O", "2i", 0.361, 0.1326, 0.522], ["O", "2i", 0.4201, 0.3445, 0.2564], ["O", "2i", 0.4463, 0.9126, 0.1826]], "relaxed_in": "r²SCAN", "starting_structure": "a measured one from the Crystallography Open Database"}, "values": {"gap_slope_with_pressure_meV_per_GPa": null, "gap_slope_with_log_volume_eV": null, "least_direct_gap_slope_with_log_volume_eV": null, "hydrostatic_bulk_modulus_GPa": 85.7}, "ground_state": {"method": "r²SCAN", "program": "dft", "energy_above_hull_meV_per_atom": 14, "band_gap_eV": 3.64, "magnetic_order": "none"}, "notes_on_the_results": {"notes": ["With 2% less and more volume (steps of 0.02 in ln V), and the shape and atoms relaxed, the pressure changes by +1.84 and −1.58 GPa, which is a bulk modulus of 85.7 GPa. Each 1% of volume changes a by 0.54%, b by 0.43% and c by 0.12%, and the angles too.", "The r²SCAN gap changes by +24 meV when squeezed and by −38 meV when stretched. Those make no single slope. The squeezed side alone gives a dE/d ln V of −1.19 eV and the stretched side −1.89, and neither counts as a result.", "The least direct gap changes by +38 meV when squeezed and by −52 meV when stretched. Those make no single slope. The squeezed side alone gives a dE/d ln V of −1.88 eV and the stretched side −2.60, and neither counts as a result.", "The remaining notes are on the crystal's structure and ground state.", "The crystal lies 14 meV per atom above another structure of this formula, a measured one (COD 1528405) in space group Pnma."]}, "run_times": {"this_property": ["r²SCAN relaxation in a fixed cell, 9 runs (32 atoms, 120 k-points): from 37 s (3 steps) to 65 s (7 steps) on 16 vCPUs (AMD EPYC), summing to 7.7 min.", "r²SCAN single point with band energies, 3 runs (32 atoms, bands at 80 k-points): from 16 s (36 k-points) to 18 s (48 k-points) on 16 vCPUs (AMD EPYC), summing to 50 s.", "Together these used 2.3 vCPU-hours."]}}